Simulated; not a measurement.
{"property": "core-level binding energies and their shifts (XPS)", "surface": "bare Co(0001)", "species": "MeSH (methanethiol), adsorbed whole. Its S is bonded to 2 Co of the surface.", "structure_from": "r²SCAN+rVV10 in our DFT code relaxed it, after a search with a learned potential. It's the lowest structure found in which the adsorbate stays whole, but the search also met a lower product of a reaction. In that functional it lies at -1.32 eV from the clean slab and the free adsorbate.", "series": ["Core levels after adsorption of H2S and the thiols, RSH, on bare Co(0001), changing the group R", "Core levels after adsorption of MeSH on the close-packed faces of bare metals, changing the metal", "Core levels after adsorption of MeSH on the metals, nitrides and oxides that meet in selective deposition, changing the surface"], "slab": "The slab was cut from the bulk crystal, with 4 atomic layers. The lowest 2 are held at the bulk's places. Here its cell has 64 Co, C, S and 4 H in all, on 0.84 nm², which makes 1.19 of the added species per nm².", "definition": "A binding energy is the energy that takes one electron out of that atom's core shell, with the other electrons relaxed and the nuclei held, as in the main line of an X-ray photoelectron spectrum (XPS). It counts from the Fermi level. For a shift from a gas, the clean face's work function is added. A shift is this line less the other, so that a positive one is a higher binding energy. Its initial-state part is the change in the depth of the shell's Kohn–Sham level without a hole, and its final-state part is the rest, which is negative where the hole is better screened. Satellites, multiplets and vibrations are left out.", "method": "Plane-wave PAW DFT in VASP 6.6.1, in r²SCAN, RPBE and PBEsol, all on that one structure, with a cutoff of 450 eV, real-space projectors, Gaussian smearing of 0.15 eV, a shifted 3×3 mesh, and the Coulomb kernel cut off across the vacuum. The PAW files are Co, C, S_GW and H. Each energy is the difference of two self-consistent total energies, with and without the hole (ΔSCF). The hole is spherical and has no spin, and the rest of the core is frozen. The runs are spin-polarised, with a free moment. The electron goes to the Fermi level. Our own classical correction, for a charge and its mirror image with the calculated dipole, takes out the repulsion of the hole's periodic images. Charges are Bader's, from critic2, and count the hole's own. They're only a rough guide to a shift, since a hole makes its atom's basin swell, and the border between two atoms of one element moves easily. So a species' gain of Bader electrons overstates what the hole draws from the slab, most of all where its atom is bonded to the surface. A bond here is a distance within about 0.4 Å of the sum of two covalent radii.", "scale": "The calculation gives only differences, so each functional is made to match one measured line of each element, which no shift depends on: S 2p3/2 at 170.2 eV in H2S gas (as given by Jolly, 1980); C 1s at 290.84 eV in CH4 gas (as given by Wang and Chong, 2025); Co 2p3/2 at 778.06 eV from the Fermi level in CoTe₂ (as given by Shelke et al., 2025).", "known_errors": "Our lab check was on faces of metals, clean and with atoms or small molecules. r²SCAN missed 19 measured shifts of the substrate's own top atoms by 0.07 eV on average, or 20% of their mean size (RPBE by 0.06 eV and PBEsol by 0.06 eV), and by 0.1 at most, and had the right sign in 15 of the 15 of 0.2 eV or more. It missed 34 binding energies by 0.20 eV on average, or 0.05% (RPBE by 0.26 eV and PBEsol by 0.27 eV), and by 0.7 at most. In a change of those from one species or surface to another it missed by 0.29 eV, or 23% of the changes' mean size. That met our own marks. It had no case like this one, with such a species on this sort of substrate, so these values' errors may be larger. The scale of Co is set in a metallic crystal, and carries over to other materials less well. On such scales r²SCAN's binding energies of gases were off from measurements by -0.1 to +0.1 eV for Sn, -1.2 to -0.3 eV for Ti, -1.1 to -0.3 eV for Cr, +0.3 to +0.4 eV for Fe and +0.2 to +0.9 eV for Co (at most 0.3%), and no other element was tested. A distance between such a line and another element's has that error too, and shifts between like compounds should be surer. On the molecules by which we chose the PAW files, r²SCAN's shifts differed on average from those of all-electron PySCF, whose whole core relaxes, by 0.29 eV for S (6%; 6 molecules; 0.05 eV in the final-state part alone), 0.05 eV for C (1%; 10 molecules; 0.03 eV in the final-state part alone) and 0.04 eV for Co (5%; 2 molecules; 0.17 eV in the final-state part alone). In tests on Al, Cu or Ru, a line moved by 0.02 eV on average and 0.07 at most with the holes twice as far apart, at the same coverage (6 holes, in PBEsol); by 0.01 eV on average and 0.02 at most with a finer k-mesh (6 holes, in PBEsol); by 0.04 eV on average and 0.14 at most with a cutoff of 600 eV and exact projectors (6 holes, in r²SCAN). At the top of a tall species the holes' distance moved one by 0.11 eV. No thicker slab of a metal was tested. No shift of a surface species from a free molecule was checked against measurements, and such a one also has the error of the face's vacuum level. The lines are for this coverage, and include the field of the species in the other cells. In three PBEsol tests outside metals, a quarter of the coverage moved a line by 0.14 to 0.37 eV, or 14 to 27% of the species' change to the vacuum level. A line also depends on its structure: bonds 0.02 Å shorter moved one molecule's Hf 4f by 0.22 eV.", "substrate": {"about": "Its own lines are of a hole in a supercell of 36 atoms of the bulk crystal, at the slab's calculated lattice. The scales' crystals have lattices of their own, so even a pure metal's line can differ a little from the one that sets its scale.", "binding_energy_eV": {"Co 2p3/2": {"r²SCAN": 778.42, "RPBE": 778.29, "PBEsol": 778.35}}, "clean_face's_work_function_eV": {"r²SCAN": 5.01, "RPBE": 4.78, "PBEsol": 5.1}, "work_function_with_the_species_in_r²SCAN_eV": 3.74}, "lines": [{"line": "S 2p3/2", "atom": "S1", "which_is": "S in MeSH, bonded to H and C, and to 2 Co of the surface", "atoms_like_it_with_itself": 1, "bond_lengths_ang": {"H": [1.36], "C": [1.82], "surface Co": [2.2, 2.2]}, "height_over_the_clean_face's_outermost_heavy_atom_ang": 1.9, "binding_energy_eV": {"r²SCAN": 163.98, "RPBE": 163.92, "PBEsol": 163.91}, "shifts": [{"from": "free MeSH's S bonded to H and C", "eV": {"r²SCAN": -0.47, "RPBE": -0.75, "PBEsol": -0.49}, "initial-state_part_in_r²SCAN_eV": 3.02, "final-state_part_in_r²SCAN_eV": -3.49}], "in_r²SCAN": {"bader_charge_without_and_with_the_hole_e": [-0.03, -0.26], "species'_gain_of_bader_electrons_with_the_hole": 0.77, "correction_for_the_hole's_images_already_included_eV": -0.01}}, {"line": "C 1s", "atom": "C2", "which_is": "C in MeSH, bonded to 3 H and S", "atoms_like_it_with_itself": 1, "bond_lengths_ang": {"H": [1.09, 1.09, 1.09], "S": [1.82]}, "height_over_the_clean_face's_outermost_heavy_atom_ang": 3.2, "binding_energy_eV": {"r²SCAN": 285.08, "RPBE": 285.01, "PBEsol": 284.97}, "shifts": [{"from": "free MeSH's C bonded to 3 H and S", "eV": {"r²SCAN": -1.51, "RPBE": -1.74, "PBEsol": -1.53}, "initial-state_part_in_r²SCAN_eV": 1.46, "final-state_part_in_r²SCAN_eV": -2.97}], "in_r²SCAN": {"bader_charge_without_and_with_the_hole_e": [-0.14, -1.12], "species'_gain_of_bader_electrons_with_the_hole": 0.68, "correction_for_the_hole's_images_already_included_eV": -0.06}}, {"line": "Co 2p3/2", "atom": "Co3", "which_is": "surface Co bonded to 9 Co, and to S of the species", "atoms_like_it_with_itself": 2, "bond_lengths_ang": {"Co": "2.43 to 2.54", "species S": [2.2]}, "height_over_the_clean_face's_outermost_heavy_atom_ang": 0.1, "doubt": "The atom has a moment, so its measured line is split by the hole's spin, and this is only about the mean of those parts.", "binding_energy_eV": {"r²SCAN": 778.34, "RPBE": 778.19, "PBEsol": 778.23}, "shifts": [{"from": "the substrate's own line", "eV": {"r²SCAN": -0.08, "RPBE": -0.1, "PBEsol": -0.12}, "initial-state_part_in_r²SCAN_eV": -0.19, "final-state_part_in_r²SCAN_eV": 0.11}], "in_r²SCAN": {"bader_charge_without_and_with_the_hole_e": [0.04, -0.05], "moment_without_and_with_the_hole_muB": [1.65, 0.43], "correction_for_the_hole's_images_already_included_eV": 0.0}}], "agreement_of_the_functionals": {"shifts_whose_sign_they_agree_on": 2, "shifts_whose_sign_they_disagree_on": 0, "other_shifts_within_0.1_eV_of_zero_in_one_or_more": 1, "their_mean_span": "0.19 eV, or 28% of the shifts' mean size"}, "clean_face's_top_atoms'_binding_energies_in_r²SCAN_eV": ["Co bonded to 9 Co, 0.0 Å deep: 778.28", "Co bonded to 12 Co, 1.9 Å deep: 778.47"], "structure": {"about": "In Å, with z along the outward normal. The atoms with lines are numbered, and the rest of the species and the slab's nearest atoms follow.", "cell_ang": [[9.853, 0.0, 0.0], [-4.927, 8.533, 0.0], [0.0, 0.0, 20.0]], "atoms": ["S1 0.00 0.00 0.00", "C2 -1.12 -0.64 1.29", "Co3 -0.65 1.09 -1.80", "H -0.58 -1.37 1.90", "H -1.49 0.19 1.88", "H -1.94 -1.12 0.76", "H 0.92 0.54 0.85", "Co 0.62 -1.11 -1.79", "Co -1.86 3.19 -1.93", "Co -0.62 -0.36 -3.79", "Co 0.60 3.20 -1.93", "Co -3.10 1.05 -1.93", "Co -1.86 1.76 -3.84", "Co 0.58 1.77 -3.84", "Co 1.85 1.06 -1.95", "Co -1.91 -1.11 -1.95", "Co -0.64 3.90 -3.85", "Co 1.82 -0.38 -3.84", "Co -3.10 -0.36 -3.86"]}, "run_times": ["the ground state of a slab in VASP, in PBEsol and then RPBE and then r²SCAN (70 atoms): 5,318 s on 16 vCPUs (Intel Xeon).", "a core hole of a slab in VASP, in PBEsol and then RPBE and then r²SCAN, 3 runs (70 atoms): 5,109 to 6,228 s each on 16 vCPUs (AMD EPYC)."]}